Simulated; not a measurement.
{"formula": "HgNi2S3", "space_group": "P-3m1", "property": "relaxed structure and formation energy", "method": {"name": "r²SCAN", "program": "dft", "known_error": "On compounds other than oxides and halides in our tests, it missed measured formation enthalpies by 0.06 eV per atom and volumes by 1.6% on average. Its competing phases and elements may have used any of our builds. Put on one zero, their energies agreed within 0.13 meV per atom in nine of ten, but about one magnetic run in fifty ended in another state."}, "notes": ["A learned potential took the relaxation's first steps, and DFT finished it. No distortion of lower symmetry was looked for, except any that an order of spins or orbitals brings, so the crystal may be unstable against one.", "The values with spin–orbit coupling rest on a further run, with no atom moved. All the others leave it out.", "The hull is built from a list of measured and predicted phases of these elements, in the same method. Most of those were relaxed by a learned potential and then loosely by DFT, which in a few left the potential's cell as it was.", "In our tests the cohesive energies of 22 transition metals missed by 0.4 eV per atom on average, and a compound carries its elements' errors in proportion.", "The states at the Fermi level are averaged over about 0.1 eV.", "A label such as Ni1 counts that element's sites, in the structure's order.", "Our list of phases has no other structure of this formula, so none was compared."], "structure": {"cell": {"a": 6.679, "c": 5.266}, "sites": [["Hg", "2d", "1/3", "2/3", 0.3677], ["Ni", "1a", 0, 0, 0], ["Ni", "3e", 0.5, 0, 0], ["S", "6i", 0.1724, 0.8276, 0.7873]], "relaxed_in": "r²SCAN", "before_relaxation": {"source": "a calculated one, made by putting other elements into a structure from the Materials Project or the Crystallography Open Database and relaxing it with the learned potential PET-OMat", "space_group": "P-3m1", "cell": {"a": 6.756, "c": 5.341}, "sites": [["Hg", "2d", "1/3", "2/3", 0.3784], ["Ni", "1a", 0, 0, 0], ["Ni", "3e", 0.5, 0, 0], ["S", "6i", 0.1727, 0.8273, 0.7942]]}}, "values": {"formation_energy_eV_per_atom": -0.404, "energy_above_hull_meV_per_atom": 0, "cohesive_energy_eV_per_atom": 3.51, "band_gap_eV": 0.0, "states_at_fermi_level_per_eV_per_atom": 0.18, "unenhanced_sommerfeld_coefficient_mJ_per_K2_per_mol_of_atoms": 0.42, "density_g_per_cm3": 6.76, "volume_Å3_per_atom": 16.95, "magnetic_order": "none", "formation_energy_with_spin_orbit_eV_per_atom": -0.402, "band_gap_with_spin_orbit_eV": 0.0, "states_at_fermi_level_with_spin_orbit_per_eV_per_atom": 0.18, "dimensions_of_bonding": 3, "is_polar": false, "nearest_neighbours_Å": {"Ni–S": 2.2, "Hg–Ni": 2.73}, "neighbours": {"Hg": "3 Ni at 2.73 Å and 3 S at 2.89 Å [6 more S at 3.44 Å]", "Ni1": "6 S at 2.29 Å [NiS₆ octahedron, angles 82 to 98°]", "Ni2": "4 S at 2.20 Å and 2 Hg at 2.73 Å [NiS₄ square, angles 86 to 94°]", "S": "3 Ni (2 at 2.20 and 1 at 2.29 Å) and 1 Hg at 2.89 Å"}, "shortest_distances_of_other_pairs_Å": {"Ni–Ni": 3.34}, "lowest_mixture_of_other_formulas": [{"formula": "NiS", "space_group": "P6_3/mmc", "share_of_atoms": 0.667, "formation_energy_eV_per_atom": -0.486}, {"formula": "HgS", "space_group": "P3_221", "share_of_atoms": 0.333, "formation_energy_eV_per_atom": -0.24, "structure_is_from": "the Materials Project"}], "energy_above_that_mixture_meV_per_atom": 0}, "notes_on_the_results": {"notes": ["Through its 3 S, Hg shares edges with 3 Ni, and corners with 3 Ni. Through its 6 S, Ni1 shares edges with 6 Ni, and corners with 6 Hg. Through its 4 S, Ni2 shares edges with 2 Hg and 2 Ni, and corners with 4 Ni (Ni–S–Ni 99°).", "The formation energy is relative to solid Hg, ferromagnetic fcc Ni and orthorhombic S₈.", "No lower state came from starting with parallel or opposed spins.", "It has no gap, as the valence and conduction bands overlap, by at least 0.65 eV.", "With spin–orbit coupling it has no gap, as the valence and conduction bands overlap by at least 0.62 eV. Without it there is none, as they overlap by at least 0.65 eV. The two overlaps come from different k-points, so a change in them needn't all be the coupling's."]}, "run_times": {"relaxation_and_ground_state": ["The learned potential PET-OMat, first guess at the structure, which DFT may not use (12 atoms): 11 s on 4 vCPUs (AMD EPYC).", "r²SCAN single point, 15 runs: from 8 s (12 atoms, 216 k-points, light settings) to 2.1 min (24 atoms, 108 k-points, spin-polarised, light settings) on 4 vCPUs, summing to 9.8 min.", "r²SCAN single point (12 atoms, 189 k-points, spin-polarised, light settings): 11 s on 16 vCPUs (AMD EPYC).", "r²SCAN relaxation, 2 runs (12 atoms): 20 s (243 k-points, 6 steps) and 35 s (576 k-points, 4 steps) on 4 vCPUs (Intel Xeon 6975P-C).", "r²SCAN single point with band energies, 4 runs (12 atoms, 243 k-points): from 9 s (bands at 25 k-points) to 56 s (bands at 470 k-points) on 4 vCPUs, summing to 1.8 min.", "r²SCAN single point with density of states (12 atoms, 150 k-points, 1,200-point k-mesh for the density of states): 16 s on 4 vCPUs (AMD EPYC 9R45).", "r²SCAN+SOC single point with density of states (12 atoms, 150 k-points, 1,200-point k-mesh for the density of states): 38 s on 4 vCPUs (AMD EPYC 9R05).", "r²SCAN+SOC single point with band energies (12 atoms, 150 k-points, bands at 12 k-points): 58 s on 4 vCPUs (Intel Xeon Platinum 8375C).", "Together these used 61 vCPU-minutes."]}}